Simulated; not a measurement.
{"formula": "K3InSb2", "space_group": "Ibam", "property": "electric field gradients and quadrupole couplings", "method": {"name": "r²SCAN+rVV10", "program": "dft", "known_error": "In our tests on 74 crystals, 83 quadrupole couplings of various elements lay typically 10% from the measured ones, and within 25% four times in five, though small ones can be far off."}, "notes": ["The gradients are for atoms at rest. Vzz is the tensor's principal value of largest size. A coupling is the size of eQVzz/h, for the isotope's tabulated quadrupole moment Q (Stone, IAEA, INDC(NDS)-0833, 2021). A site's number counts its element's sites in the structure's order.", "Spin–orbit coupling is left out, which can move the gradients at and beside In and Sb. In our tests it moved some heavy elements' by next to nothing, and Bi's in Bi₂Se₃ by over half.", "The remaining notes are on the crystal's structure and ground state.", "Without spin–orbit coupling, a narrow gap in r²SCAN+rVV10 of a compound of Sb, Te, Hg or Tl can be too wide as well as too narrow.", "With spin–orbit coupling a gap in r²SCAN+rVV10 is usually too narrow, so it needn't be nearer the real one than the gap without."], "values": {"sites": {"K1": {"Vzz_1e21_V_per_m2": -2.08, "asymmetry": 0.76, "isotope": "39K", "quadrupole_coupling_size_MHz": 3.04, "highest_NQR_line_MHz": 1.66}, "K2": {"Vzz_1e21_V_per_m2": -2.08, "asymmetry": 0.45, "isotope": "39K", "quadrupole_coupling_size_MHz": 3.03, "highest_NQR_line_MHz": 1.57}, "In": {"Vzz_1e21_V_per_m2": 1.16, "asymmetry": 0.38, "isotope": "115In", "quadrupole_coupling_size_MHz": 21.7, "highest_NQR_line_MHz": 3.58}, "Sb": {"Vzz_1e21_V_per_m2": -25.4, "asymmetry": 0.14, "Vzz_axis": "at 88° to its shortest bond (to In)", "isotope": "121Sb", "quadrupole_coupling_size_MHz": 333, "highest_NQR_line_MHz": 99.5}}}, "structure": {"cell": {"a": 8.242, "b": 15.346, "c": 7.378}, "sites": [["K", "4a", 0, 0, 0.25], ["K", "8j", 0.2035, 0.3248, 0], ["In", "4b", 0.5, 0, 0.25], ["Sb", "8j", 0.1975, 0.6017, 0]], "relaxed_in": "r²SCAN+rVV10", "starting_structure": "a calculated one, made by putting other elements into a structure from the Materials Project or the Crystallography Open Database and relaxing it with the learned potential PET-OMat"}, "ground_state": {"method": "r²SCAN+rVV10", "program": "dft", "energy_above_hull_meV_per_atom": 0, "magnetic_order": "none"}, "notes_on_the_results": {"notes": ["Among the atoms of Sb, Vzz lies along 2 different directions.", "By Löwdin's projections, Sb's p orbital along the axis of Vzz holds 1.67 electrons, and the two across it 1.28 each on average. These counts move charge from anions to cations, so they compare only between sites with like neighbours, and to about 0.03 electron. In our tests such counts followed large changes of a gradient, but not always those of about 10%."]}, "run_times": {"this_property": ["r²SCAN+rVV10 single point with electric field gradients (12 atoms, 96 k-points): 29 s on 4 vCPUs (AMD EPYC).", "r²SCAN+rVV10 single point (12 atoms, 96 k-points): 34 s on 4 vCPUs (AMD EPYC).", "Together these used 4.2 vCPU-minutes."]}}